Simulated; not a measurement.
{"title": "F₂ breaking the Si–Si dimer bond of (*O)(*Si)(*SiF)SiF, on Si(100)-(2×1), with one F on each dimer atom", "sort": "cleavage of a dimer bond", "process": "chemical etching, by neutral molecules or atoms in a vacuum, with no ions, light or solvent", "equation": "(*O)(*Si)(*SiF)SiF + F₂(g) → (*O)(*Si)SiF₂ + *SiF₂", "notation": "A star marks an atom that is bound to the rest of the solid, a dot a dangling bond, and (g) one molecule or atom in the gas.", "surface": "Si(100)-(2×1), with one F on each dimer atom. An O atom was put into one of the reacting atom's bonds to the solid.", "molecules": ["F₂, fluorine"], "series": [{"series": "A molecule breaks one of a surface atom's bonds (the proton's relay: none; the surface: Si(100)-(2×1), with one F on each dimer atom; the site: 1; the bond: to *SiF (a dimer bond); the atom's end groups: F; the atom's bonds to the solid: 3; the O atoms in its back bonds: 1)", "what_changes": "the etchant", "here": "F₂"}, {"series": "A molecule breaks one of a surface atom's bonds (the etchant: F₂; the proton's relay: none; the surface: Si(100)-(2×1), with one F on each dimer atom; the site: 1; the atom's end groups: F; the atom's bonds to the solid: 3; the O atoms in its back bonds: 1; the kind of bond: one to the solid)", "what_changes": "the bond", "here": "to *SiF (a dimer bond)"}, {"series": "A molecule breaks one of a surface atom's bonds (the etchant: F₂; the proton's relay: none; the surface: Si(100)-(2×1), with one F on each dimer atom; the site: 1; the bond: to *SiF (a dimer bond); the atom's end groups: F; the atom's bonds to the solid: 3)", "what_changes": "the O atoms in its back bonds", "here": "1"}, {"series": "A molecule breaks one of a surface atom's bonds (the etchant: X₂; the proton's relay: none; the surface: Si(100)-(2×1), with one X on each dimer atom; the site: 1; the bond: to *SiX (a dimer bond); the atom's end groups: X; the atom's bonds to the solid: 3; the O atoms in its back bonds: 1)", "what_changes": "the halogen X", "here": "F"}], "method": {"slab": "The slab was cut from the bulk crystal, with 7 atomic layers and an H-capped back. The lowest 2 layers and their H are held. For this record DFT relaxed all but the 32 held atoms of the slab's 81 (Si₅₆H₁₆OF₈), in a periodic cell of 10.87 by 10.87 Å at 90° (1.18 nm²) that is 22.5 Å high. The cell's sides and the held atoms' places were set beforehand, with our DFT code, another plane-wave PAW code.", "dft": "Plane-wave PAW DFT in VASP 6.6.1, with a cutoff of 500 eV, a 2×2 mesh of k-points shifted from Γ by 0.5 and 0.5 of a step, Gaussian smearing of 0.01 eV and a dipole correction. Each gas is one molecule in a box, at the same cutoff. The PAW datasets are VASP's F_GW_new, H_GW, O_GW_new and Si, whose projectors are applied in real space on slabs. Structures were converged on r²SCAN+rVV10's own forces, to 0.03 eV/Å unless a doubt says otherwise, by our optimiser, in which a learned potential only chooses the next point. Each energy is then a single point from a fresh start, with its total moment held at a whole number. Where a closed shell on a slab had orbitals that polarise easily, or a narrow gap, a start with opposed moments was tried too, and a triplet if that won, if the gap was narrow or, in r²SCAN+rVV10, if one atom had filled and empty levels close together. A molecule with a small gap was tried at other total moments. Other methods began from r²SCAN+rVV10's moments, and on a slab kept an open shell's total. The lowest state is given, and that search can miss a lower one. The values in HSE06-D3(BJ), rev-vdW-DF2 and RPBE are such single points on r²SCAN+rVV10's structures, and not those methods' own minima or saddles. RPBE has no dispersion term, so can put a state that dispersion binds, as it does a large adsorbed molecule, far too high. Short launches in RPBE start each run, seed its spins, and print the charges of r²SCAN+rVV10's orbitals, which they then hold still. Their energies and forces, of which VASP can warn, aren't used. HSE06's exact exchange is on VASP's coarser grid (PRECFOCK = Fast), which by an estimate puts about 1% of such cases off by 0.02 to 0.05 eV, or over 10% of a small value.", "search": "Paths were searched with the potential PET-MAD (PET-MAD-S 1.6, learned from r²SCAN without spin), with D3(BJ) added. From 1 choice of reacting atoms it relaxed 80 poses with the bonds half made, tried to climb from 16 of them to saddles, and drove the bonds from 26 other starts, and found 0 paths. A path, or another reaction altogether, may exist. Beside those counts, a second search from 40 new starts, with another learned potential, offered DFT no further path. Paths that begin after some other reaction were refused. That was so for 1 of the first search's tries, so another reaction may come first. Products with no other broken bond were also sought from every side of the bond. In a further try DFT led the etchant to the bond along 2 open lines, which PET-MAD had helped to choose. On a line, one of the etchant's atoms was held near points 0.2 Å apart while the rest relaxed roughly, and was then let go. Saddles were sought freely from the humps of any line that ended as asked. Of 2 starts, 1 gave the step's new bonds with no other change, and 1 took the etchant to another atom or bond. That gave no whole path that could be used.", "zero_point_terms": "They are harmonic, from the vibrations of 10 atoms at and around the reacting bonds, with all the others held. DFT's are from central differences of 0.03 Å, which soften the turning of an X–H, so that a free H₂'s or HF's reads up to about 200i cm⁻¹. "}, "known_errors": ["Where 17 saddles from the same search were set against experiments, mostly for small molecules on silicon and metals, r²SCAN+rVV10's energy from the gas was off by 0.38 eV on average (70% of their mean size), and too low in 16. Against seven measured activation energies of eliminations from silanes, halodisilanes and germanes in the gas, r²SCAN+rVV10 with zero-point terms was off by 0.18 eV on average (8%), and missed our mark on the changes between like reactions (0.28 eV off, or about 100% of their mean size). On those molecules ωB97M-V (7%) and CCSD(T) (5%) met our marks. The highest step of one atom's removal didn't predict the measured activation energies of eight whole etches of Si and SiO₂, and missed our mark. Three of those, all by halogens or their atoms, had a stage for which no path to a stable product was found, and the other five were off by 0.8 eV on average (about 80%). These checks, and any counts of repeated searches, are from calculations in our DFT code, another code. The quickest 26 of 28 steps that were searched afresh in both codes had the same sort of outcome, though in one a search found only a part of the path. Their r²SCAN+rVV10 barriers and other energies differed by a mean 0.018 eV (under 2%), and by at most 0.05 eV but for two reaction energies (0.13 and 0.28 eV), whose searches probably found different products. The other 2 weren't compared.", "In a random 44 steps with a whole barrier, a harder search from another seed moved that by a mean 0.04 eV (3%), and lowered no highest saddle by over 0.05 eV, but in two it found only a barrier 0.3 or 0.5 eV (5 or 48%) higher. Of eight with a partial or stray path, it lowered one by 1.05 eV (75% of those barriers' mean). Of 11 with no barrier, it gave a saddle in one. ", "Energies are electronic ones, extrapolated to no smearing, with no zero-point, thermal or entropy terms and no spin–orbit coupling. They hold for this slab and coverage, and the slab's size wasn't varied for this case."], "doubts": ["In this step both of the molecule's halves form new bonds. A step in which one atom is taken and the rest escapes as a radical wasn't searched, and may be easier."], "reacting_bonds": {"mechanism_searched": "The reacting Si atom gains F, and the Si atom from which it parts gains F.", "where_the_product's_search_began": "directly", "bonds_to_form": ["Si49–F82", "Si52–F83"], "bonds_to_break": ["F82–F83", "Si49–Si52"]}, "outcome": "No path for this step was found, so the barrier is unknown. The search ended thus: “The search with the potential found no path.” The product is the lowest that a separate search with the potential found, relaxed by DFT. One line along which DFT led the etchant did end with the step's bonds made and parted, though it gave no saddle that leads there. In r²SCAN+rVV10 its rough points rose by up to 0.15 eV, and its top lay at +0.05 eV from the reactants apart. So from that line's start the barrier is probably no higher than that rise.", "values": [{"quantity": "barrier", "definition": "No path was found.", "eV": null}, {"quantity": "reaction energy", "definition": "The energy of the surface after the step less that of the reactants apart. It's negative where the step releases energy.", "eV": {"r²SCAN+rVV10": -8.93, "HSE06-D3(BJ)": -8.62, "rev-vdW-DF2": -8.33, "RPBE": -7.66}, "agreement": "The slab's 3 methods with dispersion agree on the sign, and span 0.60 eV, or 7% of r²SCAN+rVV10's value. RPBE, without dispersion, has the same sign as r²SCAN+rVV10.", "zero_point_term_to_add_eV": {"r²SCAN+rVV10": 0.09}}], "states": {"about": "All of these are r²SCAN+rVV10's, unless a key names another method. An atom's number is its place in the cell, and a bonded neighbour is any atom within about 1.3 times the sum of the covalent radii, which at a saddle can be a mere contact. Energies count from the surface before the step, with any arriving gas far away. A slab's gap and edges are those of the whole thin slab at its k-points, surface states and underside included, so they aren't the material's own. Those points omit Γ, so they can overstate even the slab's gap, and serve only to compare states. Where a molecule has no bound empty level, its LUMO is a state of its box. The dipole is the whole cell's, and is positive where its positive end is on top. Bader's charges are left out where their basins were doubtful, and on a slab with covalent bonds between like atoms, where their signs can mislead. Hirshfeld's are on another scale, and are usually several times smaller. ", "in_order": [{"state": "the surface before the step", "is": "a minimum", "lengths_Å": {"Si49–Si52": 2.41}, "bonded_neighbours_Å": {"Si49": "F73 1.59, O81 1.63, Si41 2.34, Si52 2.41", "Si52": "F76 1.60, Si44 2.35, Si43 2.36, Si49 2.41"}, "hirshfeld_charges_e": {"Si49": 0.33, "Si52": 0.19}, "gap_eV": {"r²SCAN+rVV10": 1.65, "HSE06-D3(BJ)": 2.1}, "band_edges_from_the_vacuum_eV": {"r²SCAN+rVV10": {"highest_filled": -6.86, "lowest_empty": -5.21}, "HSE06-D3(BJ)": {"highest_filled": -7.21, "lowest_empty": -5.11}}, "dipole_e_Å": -1.05}, {"state": "the arriving gas", "is": "a molecule of F₂", "lengths_Å": {"F82–F83": 1.4}, "bonded_neighbours_Å": {"F82": "F83 1.40", "F83": "F82 1.40"}, "hirshfeld_charges_e": {"F82": 0.0, "F83": 0.0}, "homo_lumo_gap_eV": {"r²SCAN+rVV10": 4.66, "HSE06-D3(BJ)": 7.13}}, {"state": "the surface after the step", "is": "a minimum", "energy_eV": -8.93, "lengths_Å": {"Si49–F82": 1.57, "Si52–F83": 1.59, "F82–F83": 2.66, "Si49–Si52": 4.21}, "bonded_neighbours_Å": {"Si49": "F82 1.57, F73 1.59, O81 1.61, Si41 2.31", "Si52": "F83 1.59, F76 1.60, Si43 2.34, Si44 2.35", "F82": "Si49 1.57", "F83": "Si52 1.59"}, "hirshfeld_charges_e": {"Si49": 0.47, "Si52": 0.34, "F82": -0.17, "F83": -0.17}, "gap_eV": {"r²SCAN+rVV10": 1.64, "HSE06-D3(BJ)": 2.09}, "band_edges_from_the_vacuum_eV": {"r²SCAN+rVV10": {"highest_filled": -6.85, "lowest_empty": -5.22}, "HSE06-D3(BJ)": {"highest_filled": -7.24, "lowest_empty": -5.15}}, "dipole_e_Å": -1.05}]}, "structures": {"about": "Positions in Å of the reacting groups and the atoms that hold them, with the vacuum along +z. The minima and saddles are r²SCAN+rVV10's. The slab is periodic in its plane, so two bonded atoms may be printed a cell apart.", "the surface before the step": "Si41 4.21 6.77 13.72; Si43 4.00 1.45 13.75; Si44 6.77 4.13 13.71; Si49 3.57 5.09 15.23; Si52 5.03 3.19 14.98; F73 3.71 5.59 16.73; F76 5.53 2.67 16.41; O81 2.00 4.76 14.97", "the surface after the step": "Si41 4.21 6.86 13.68; Si43 3.99 1.36 13.70; Si44 6.77 4.14 13.73; Si49 2.94 5.98 15.40; Si52 5.47 2.64 14.99; F73 1.83 7.07 15.74; F76 6.51 1.61 15.64; O81 2.20 4.62 14.98; F82 3.75 5.77 16.74; F83 4.73 3.35 16.19"}, "run_times": ["relaxations with the learned potential PET-MAD and D3(BJ) (81 atoms): 60 s on 8 vCPUs (AMD EPYC).", "r²SCAN+rVV10 relaxation in VASP, with the learned potential PET-MAD choosing the steps (81 atoms): 659 s on 16 vCPUs (AMD EPYC).", "r²SCAN+rVV10 single point in VASP, after a rough start in RPBE, 8 runs (81 to 83 atoms): 231 to 336 s each on 32 vCPUs (AMD EPYC, Intel Xeon).", "search for the step's paths with the learned potential PET-MAD and D3(BJ), 2 runs (83 atoms): 402 to 3,698 s each on 16 vCPUs (AMD EPYC, Intel Xeon).", "starts for a second search with the learned potential PET-MAD and D3(BJ), 2 runs (83 atoms): 308 to 337 s each on 8 vCPUs (AMD EPYC).", "searches for saddles and their ends with a learned potential, and not DFT, 2 runs (83 atoms): 129 to 288 s each on one shared H100.", "search for the lowest product with the learned potential PET-MAD and D3(BJ), 2 runs (83 atoms): 221 to 288 s each on 16 vCPUs (AMD EPYC).", "r²SCAN+rVV10 relaxation in VASP, with the learned potential PET-MAD choosing the steps, 7 runs (81 to 83 atoms): 267 to 421 s each on 32 vCPUs (AMD EPYC, Intel Xeon).", "r²SCAN+rVV10 relaxation of a molecule in VASP, with the learned potential PET-MAD choosing the steps (2 atoms): 123 s on 8 vCPUs (AMD EPYC).", "r²SCAN+rVV10 single point of a molecule in VASP, after a rough start in RPBE (2 atoms): 95 s on 8 vCPUs (AMD EPYC).", "rev-vdW-DF2 single point of a molecule in VASP, after a rough start in RPBE (2 atoms): 82 s on 8 vCPUs (AMD EPYC).", "RPBE single point of a molecule in VASP, after a rough start in RPBE (2 atoms): 48 s on 8 vCPUs (AMD EPYC).", "HSE06-D3(BJ) single point of a molecule in VASP, after a rough start in RPBE (2 atoms): 30 s on 8 vCPUs (AMD EPYC).", "rev-vdW-DF2 single point in VASP, after a rough start in RPBE, 4 runs (81 to 83 atoms): 212 to 313 s each on 16 vCPUs (AMD EPYC).", "RPBE single point in VASP, after a rough start in RPBE, 4 runs (81 to 83 atoms): 165 to 233 s each on 16 vCPUs (AMD EPYC, Intel Xeon).", "HSE06-D3(BJ) single point in VASP, after a rough start in RPBE, 4 runs (81 to 83 atoms): 619 to 1,582 s each on 32 vCPUs (AMD EPYC).", "r²SCAN+rVV10 force constants by finite differences in VASP, 4 runs (81 to 83 atoms): 3,116 to 8,731 s each on 32 vCPUs (AMD EPYC, Intel Xeon).", "r²SCAN+rVV10 force constants by finite differences in VASP (2 atoms): 323 s on 8 vCPUs (AMD EPYC).", "r²SCAN+rVV10 search for saddles and their ends in VASP, with the learned potential PET-MAD choosing the steps (83 atoms): 15,642 s on 32 vCPUs (Intel Xeon).", "search for open lines to the bond with the learned potential PET-MAD and D3(BJ) (83 atoms): 394 s on 16 vCPUs (Intel Xeon).", "r²SCAN+rVV10 search for a direct attack in VASP, with the learned potential PET-MAD choosing the steps, 2 runs (83 atoms): 6,774 to 20,724 s each on 32 vCPUs (AMD EPYC).", "search for an intact product with the learned potential PET-MAD and D3(BJ) (83 atoms): 454 s on 16 vCPUs (AMD EPYC)."]}